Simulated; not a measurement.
{"formula": "BaLaZn2Si2", "space_group": "P-3m1", "property": "orbital make-up of the electronic states", "method": {"name": "r²SCAN, with Löwdin's projections of the states", "program": "our DFT code", "known_error": "In our tests on 61 crystals, our DFT code and VASP agreed within 0.05 eV on a centre and 1 point on a share nine times in ten, but another choice of orbitals often changes a share by 10 to 60% of itself, and typically moves a centre by 0.1 eV, or by 0.3 for an early metal's d and 0.7 for a metal's p."}, "notes": ["Our DFT code projects the states on free atoms' orbitals, made orthogonal by Löwdin's method, and our own script averages over energy, so counts and shares are approximate.", "A shell's centre is the mean energy of the middle 80% of its filled states, over all its element's atoms, and its marks are the means around their 10% and 90% points. Its count includes its share of the bonds, so a formally empty shell has one too.", "In our tests against measurement (in arXiv:1505.05245 and arXiv:2007.11150), r²SCAN put the d states of Zn and Cd 1.6 to 3.2 eV too high.", "Energies are from the Fermi level, and states are counted down to −12 eV, or −17 for Ba 5p, La 5d, Zn 3d and Si 3p. A shell may have gaps between its marks, so its centre is a mean and needn't be a level. Weight in a distant band can pull a mark far out, and the centre too.", "Densities of states are of both spins, and are converged to about 5%, except beside narrow peaks and in dips. Those at the Fermi level are averaged over about 0.1 eV, so beside a steep edge they take in its tail.", "The rest of the states lies in shells that aren't named, such as most elements' outer s, or in no orbital, as between the atoms. Most metals' empty p shells aren't projected on, so their neighbours' counts and shares take in part of that weight.", "The empty d shell of Ba is projected on for the shares, and not for the counts.", "The d shells of Ba and La are wide enough to take in part of the neighbours' states, so their weight in the filled states and at the Fermi level can be too high.", "The f shell of La is empty in the free atom, so its count is mixed in from other states, and its weight in the filled states and at the Fermi level depends much on the projection.", "These states are calculated without spin–orbit coupling, which would split Ba 5p."], "values": {"filled_shells": {"Ba 5p": {"electrons_per_atom": 6.0, "centre_eV": -13.85, "lower_mark_eV": -14.1, "upper_mark_eV": -13.5}, "La 5d": {"electrons_per_atom": 2.3, "centre_eV": -2.28, "lower_mark_eV": -7.2, "upper_mark_eV": -0.2}, "La 4f": {"electrons_per_atom": 0.2, "centre_eV": -1.71, "lower_mark_eV": -5.4, "upper_mark_eV": -0.3}, "Zn 3d": {"electrons_per_atom": 9.9, "centre_eV": -7.51, "lower_mark_eV": -7.9, "upper_mark_eV": -7.1}, "Si 3p": {"electrons_per_atom": 3.8, "centre_eV": -2.12, "lower_mark_eV": -5.3, "upper_mark_eV": -0.9}}, "states_at_the_fermi_level_per_eV_per_atom": 0.57, "mean_states_per_eV_per_atom_in_ranges_from_the_fermi_level": {"−1.5 to 0 eV": 0.57, "−0.3 to 0 eV": 0.44, "0 to 0.3 eV": 0.57, "0 to 1.5 eV": 0.38}, "shares_at_the_fermi_level_percent": {"La 5d": 39, "Ba 5d": 32, "Si 3p": 9, "La 4f": 2, "Zn 3d": 1, "the rest": 17}, "states_at_the_fermi_level_per_eV_per_atom_of_its_element": {"Ba 5d": 1.11, "La 5d": 1.32, "La 4f": 0.07, "Zn 3d": 0.01, "Si 3p": 0.16}}, "structure": {"cell": {"a": 4.27, "c": 9.36}, "sites": [["Ba", "1a", 0, 0, 0], ["La", "1b", 0, 0, 0.5], ["Zn", "2d", "1/3", "2/3", 0.2742], ["Si", "2d", "1/3", "2/3", 0.7282]], "relaxed_in": "r²SCAN", "starting_structure": "a calculated one from the Open Quantum Materials Database"}, "ground_state": {"method": "r²SCAN", "program": "our DFT code", "energy_above_hull_meV_per_atom": 0, "magnetic_order": "none"}, "notes_on_the_results": {"notes": ["Within 1.5 eV of the Fermi level the density of states, per eV and atom and averaged over about 0.1 eV, is highest (1.09) at −1.10 eV. It stays above half of that from −1.73 to −0.88 eV, which reaches beyond those 1.5 eV. Within 1.5 eV of the Fermi level it is lowest (0.11) at +1.10 eV."]}, "run_times": {"this_property": ["Our DFT code, r²SCAN single point with density of states, 2 runs (6 atoms, 400 k-points, 2,268-point k-mesh for the density of states): 10 to 12 s each on 16 vCPUs (AMD EPYC).", "Of these, the runs added for the analysis of the shells (methods run: r²SCAN) used 2.7 vCPU-minutes.", "Of these, the runs added for the analysis of the Fermi level (methods run: r²SCAN) used 3.2 vCPU-minutes.", "A calculation may also rest on runs that weren't added for it."]}}